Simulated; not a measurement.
{"formula": "ZrTa2Ir2Ga2", "space_group": "R-3m", "property": "Bader charges", "method": {"name": "r²SCAN, with Bader's analysis of the density", "program": "our DFT code", "known_error": "In our tests on over 100 crystals, our DFT code's and VASP's mean charges of an element differed by 0.01 e in the median, and by about 0.3 e at most, in perchlorates, where our DFT code's match a calculation with all the electrons."}, "notes": ["A Bader charge is not an oxidation state: in a salt it's usually smaller, and in an alloy it also counts how the atoms share the space.", "Our own script averages the atoms' charges, and gives any maximum of the density on a bond between two like atoms of a non-metal or metalloid to those atoms.", "Electrons between the atoms, as in an electride, count as an atom's unless the density has a maximum there.", "The values leave out spin–orbit coupling."], "structure": {"cell": {"a": 4.322, "c": 23.597}, "sites": [["Zr", "3a", 0, 0, 0], ["Ta", "6c", 0, 0, 0.1268], ["Ir", "6c", 0, 0, 0.2372], ["Ga", "6c", 0, 0, 0.396]], "relaxed_in": "r²SCAN", "starting_structure": "a calculated one from the Alexandria database"}, "values": {"mean_charges_e": {"Zr": 1.41, "Ta": 1.46, "Ir": -1.92, "Ga": -0.25}, "mean_basin_volumes_Å3": {"Zr": 15.7, "Ta": 14.1, "Ir": 24.5, "Ga": 17.1}}, "ground_state": {"method": "r²SCAN", "program": "our DFT code", "energy_above_hull_meV_per_atom": 79, "magnetic_order": "none"}, "run_times": {"this_property": ["Our DFT code, r²SCAN single point with Bader charges (7 atoms, 864 k-points): 34 s on 4 vCPUs (AMD EPYC)."]}}